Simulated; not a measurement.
{"material": "amorphous Zn₀.₈Si₀.₂O₀.₈₇N₀.₂₂ on GaN", "family": "amorphous insulators on GaN and silicon carbide", "design": {"channel": "GaN", "host": "Zn", "guest": "Si", "share": 0.2, "nitrogen": 0.2}, "what": "one periodic stack of amorphous Zn₀.₈Si₀.₂O₀.₈₇N₀.₂₂ and GaN(0001), with two interfaces", "formula": "Ga120Zn56H18N136O69Si14", "method": "Quenched from the melt with the learned potential PET-MAD, and partly relaxed in r²SCAN with the channel's inner planes held. The barriers use this stack's line-up, HSE06 edges for the channel, and dielectric-dependent PBE0 edges for the vibrating glass. The channel is two mirrored halves, whose backs are capped with hydrogen and face each other across a gap.", "check_against_measurements": {"summary": "Barriers for holes were compared with 18 photoemission values from three groups, mostly of simple oxides on GaN. A change of insulator within one group's values was 0.63 eV off, against 1.03 eV for predicting no change, but among the metal oxides alone it was hardly better than predicting no change. Barriers for electrons failed the same check (1.6 eV off, no better than no change), and oxynitrides, the interface's own dipole and the other properties are unchecked.", "properties": {"barrier for holes": {"bar": "missed, with an error in a change of 0.63 eV, where 0.5 was allowed and predicting no change gives 1.03", "least_change_taken_as_resolved": "0.65 eV"}}, "failed": {"barrier for electrons": "an error in a change of 1.63 eV, against a bar of 0.50 and 1.60 for predicting no change"}}, "known_limit": "Against 12 measured cases on GaN and SiC, ten of this method's conduction edges were within about 0.8 eV, as often high as low. MgO's was about 3 eV too low, and that of an oxide of Al and Ti 1.5 eV too high. So a change in the barrier for electrons between insulators was no better than predicting none.", "caveats": ["By our own rule, a cell is partly crystallised if its cations' strongest Bragg peak is over half a perfect crystal's. Glassy ones have 0.15 to 0.4 of it, and some lie between.", "The hybrid's gaps of these glasses can miss those of real films by about 2 eV either way. Silica's is 9.9 eV against a measured 8.9 (Afanas'ev and Stesmans, 2000), and MgO's barriers on GaN are 2.3 eV for holes and 0.1 for electrons, against a measured 1.2 and 2.8 (Supardan and colleagues, 2019)."], "against_photoemission": "This very pair wasn't compared. In the check's ZnO on GaN, the barrier for holes is 0.71 eV below one group's measured value. Nitrogen moves the valence edge, and this design may miss by another amount.", "quench_ps": 15.0, "partly_crystallised": false, "strongest_bragg_peak_of_the_cations": 0.256, "barriers_ev": {"electrons": 0.613, "holes": -0.229}, "r2scan_gap_at_one_k_point_ev": 1.29, "largest_force_left_ev_angstrom": 0.063, "structure_from_learned_potential": {"lattice_angstrom": [[9.567, 5.524, 0.0], [-9.567, 5.524, 0.0], [0.0, 0.0, 48.757]], "sites_fractional": [["Ga", 0.0017, 0.4986, 0.5724], ["Ga", 0.1675, 0.8351, 0.5771], ["Ga", 0.0029, 0.9987, 0.5752], ["Ga", 0.1645, 0.3307, 0.5729], ["Ga", 0.3357, 0.6633, 0.5743], ["Ga", 0.3376, 0.1673, 0.5746], ["Ga", 0.4951, 0.4975, 0.5751], ["Ga", 0.6699, 0.8357, 0.5756], ["Ga", 0.5015, 0.9955, 0.5775], ["Ga", 0.6661, 0.3309, 0.5746], ["Ga", 0.8313, 0.6638, 0.5745], ["Ga", 0.8326, 0.165, 0.5731], ["N", 0.1696, 0.668, 0.5628], ["N", 0.3361, 0.9992, 0.5628], ["N", 0.1687, 0.1653, 0.5622], ["N", 0.331, 0.4962, 0.5614], ["N", 0.5016, 0.8309, 0.5625], ["N", 0.5012, 0.3355, 0.5619], ["N", 0.6636, 0.6646, 0.5631], ["N", 0.8368, 0.9999, 0.5619], ["N", 0.6647, 0.1628, 0.5625], ["N", 0.8343, 0.499, 0.5618], ["N", 0.9994, 0.8311, 0.5624], ["N", 0.9992, 0.3311, 0.5604], ["Ga", 0.1676, 0.6679, 0.5222], ["Ga", 0.334, 0.9995, 0.5227], ["Ga", 0.1669, 0.166, 0.5219], ["Ga", 0.3334, 0.4998, 0.5215], ["Ga", 0.5006, 0.8338, 0.5224], ["Ga", 0.5, 0.3337, 0.5219], ["Ga", 0.6661, 0.6665, 0.5224], ["Ga", 0.8339, 0.9996, 0.5219], ["Ga", 0.6655, 0.1656, 0.5222], ["Ga", 0.833, 0.4999, 0.5217], ["Ga", 0.0005, 0.8332, 0.5223], ["Ga", 0.9998, 0.3329, 0.5209], ["N", 0.0, 0.5, 0.5091], ["N", 0.1667, 0.8333, 0.5091], ["N", 0.0, 0.0, 0.5091], ["N", 0.1667, 0.3333, 0.5091], ["N", 0.3333, 0.6667, 0.5091], ["N", 0.3333, 0.1667, 0.5091], ["N", 0.5, 0.5, 0.5091], ["N", 0.6667, 0.8333, 0.5091], ["N", 0.5, 0.0, 0.5091], ["N", 0.6667, 0.3333, 0.5091], ["N", 0.8333, 0.6667, 0.5091], ["N", 0.8333, 0.1667, 0.5091], ["Ga", 0.0, 0.5, 0.4689], ["Ga", 0.1667, 0.8333, 0.4689], ["Ga", 0.0, 0.0, 0.4689], ["Ga", 0.1667, 0.3333, 0.4689], ["Ga", 0.3333, 0.6667, 0.4689], ["Ga", 0.3333, 0.1667, 0.4689], ["Ga", 0.5, 0.5, 0.4689], ["Ga", 0.6667, 0.8333, 0.4689], ["Ga", 0.5, 0.0, 0.4689], ["Ga", 0.6667, 0.3333, 0.4689], ["Ga", 0.8333, 0.6667, 0.4689], ["Ga", 0.8333, 0.1667, 0.4689], ["N", 0.1667, 0.6667, 0.4558], ["N", 0.3333, 1.0, 0.4558], ["N", 0.1667, 0.1667, 0.4558], ["N", 0.3333, 0.5, 0.4558], ["N", 0.5, 0.8333, 0.4558], ["N", 0.5, 0.3333, 0.4558], ["N", 0.6667, 0.6667, 0.4558], ["N", 0.8333, 1.0, 0.4558], ["N", 0.6667, 0.1667, 0.4558], ["N", 0.8333, 0.5, 0.4558], ["N", 0.0, 0.8333, 0.4558], ["N", 1.0, 0.3333, 0.4558], ["Ga", 0.1667, 0.6667, 0.4157], ["Ga", 0.3333, 1.0, 0.4157], ["Ga", 0.1667, 0.1667, 0.4157], ["Ga", 0.3333, 0.5, 0.4157], ["Ga", 0.5, 0.8333, 0.4157], ["Ga", 0.5, 0.3333, 0.4157], ["Ga", 0.6667, 0.6667, 0.4157], ["Ga", 0.8333, 1.0, 0.4157], ["Ga", 0.6667, 0.1667, 0.4157], ["Ga", 0.8333, 0.5, 0.4157], ["Ga", 0.0, 0.8333, 0.4157], ["Ga", 1.0, 0.3333, 0.4157], ["N", 0.0, 0.5, 0.4025], ["N", 0.1667, 0.8333, 0.4025], ["N", 0.0, 0.0, 0.4025], ["N", 0.1667, 0.3333, 0.4025], ["N", 0.3333, 0.6667, 0.4025], ["N", 0.3333, 0.1667, 0.4025], ["N", 0.5, 0.5, 0.4025], ["N", 0.6667, 0.8333, 0.4025], ["N", 0.5, 0.0, 0.4025], ["N", 0.6667, 0.3333, 0.4025], ["N", 0.8333, 0.6667, 0.4025], ["N", 0.8333, 0.1667, 0.4025], ["Ga", 0.0, 0.5, 0.3624], ["Ga", 0.1667, 0.8333, 0.3624], ["Ga", 0.0, 0.0, 0.3624], ["Ga", 0.1667, 0.3333, 0.3624], ["Ga", 0.3333, 0.6667, 0.3624], ["Ga", 0.3333, 0.1667, 0.3624], ["Ga", 0.5, 0.5, 0.3624], ["Ga", 0.6667, 0.8333, 0.3624], ["Ga", 0.5, 0.0, 0.3624], ["Ga", 0.6667, 0.3333, 0.3624], ["Ga", 0.8333, 0.6667, 0.3624], ["Ga", 0.8333, 0.1667, 0.3624], ["N", 0.1667, 0.6667, 0.3493], ["N", 0.3333, 1.0, 0.3493], ["N", 0.1667, 0.1667, 0.3493], ["N", 0.3333, 0.5, 0.3493], ["N", 0.5, 0.8333, 0.3493], ["N", 0.5, 0.3333, 0.3493], ["N", 0.6667, 0.6667, 0.3493], ["N", 0.8333, 1.0, 0.3493], ["N", 0.6667, 0.1667, 0.3493], ["N", 0.8333, 0.5, 0.3493], ["N", 0.0, 0.8333, 0.3493], ["N", 1.0, 0.3333, 0.3493], ["H", 0.3333, 1.0, 0.3283], ["H", 0.1667, 0.1667, 0.3283], ["H", 0.3333, 0.5, 0.3283], ["H", 0.5, 0.8333, 0.3283], ["H", 0.6667, 0.6667, 0.3283], ["H", 0.6667, 0.1667, 0.3283], ["H", 0.8333, 0.5, 0.3283], ["H", 0.0, 0.8333, 0.3283], ["H", 1.0, 0.3333, 0.3283], ["Ga", 0.0043, 0.5005, 0.9972], ["Ga", 0.1632, 0.8321, 0.9984], ["Ga", 0.9974, 0.9964, 0.0035], ["Ga", 0.1632, 0.3275, 0.0029], ["Ga", 0.3283, 0.6633, 0.0008], ["Ga", 0.336, 0.1678, 0.0005], ["Ga", 0.4975, 0.498, 0.0013], ["Ga", 0.6655, 0.8324, 0.0001], ["Ga", 0.4984, 0.9965, 0.998], ["Ga", 0.6702, 0.3306, 0.0004], ["Ga", 0.8304, 0.6639, 0.0003], ["Ga", 0.8334, 0.1643, 0.0014], ["N", 0.1642, 0.6662, 0.0128], ["N", 0.3341, 0.999, 0.0121], ["N", 0.1683, 0.1634, 0.0146], ["N", 0.3299, 0.4967, 0.0135], ["N", 0.4961, 0.8307, 0.0126], ["N", 0.5032, 0.3332, 0.0131], ["N", 0.6639, 0.6653, 0.0133], ["N", 0.8306, 0.9982, 0.014], ["N", 0.6651, 0.1608, 0.0125], ["N", 0.8368, 0.4978, 0.0125], ["N", 0.9968, 0.8295, 0.0137], ["N", 0.9977, 0.3326, 0.0132], ["Ga", 0.1657, 0.6665, 0.0528], ["Ga", 0.3334, 0.9993, 0.0526], ["Ga", 0.1676, 0.1663, 0.0542], ["Ga", 0.3333, 0.5002, 0.0537], ["Ga", 0.4994, 0.8335, 0.0529], ["Ga", 0.5006, 0.3332, 0.0534], ["Ga", 0.6669, 0.6669, 0.0533], ["Ga", 0.8325, 0.9996, 0.0539], ["Ga", 0.6658, 0.1654, 0.0531], ["Ga", 0.8346, 0.4999, 0.0527], ["Ga", 0.0, 0.8321, 0.0535], ["Ga", 0.9993, 0.3342, 0.0534], ["N", 0.0, 0.5, 0.0664], ["N", 0.1667, 0.8333, 0.0664], ["N", 0.0, 0.0, 0.0664], ["N", 0.1667, 0.3333, 0.0664], ["N", 0.3333, 0.6667, 0.0664], ["N", 0.3333, 0.1667, 0.0664], ["N", 0.5, 0.5, 0.0664], ["N", 0.6667, 0.8333, 0.0664], ["N", 0.5, 0.0, 0.0664], ["N", 0.6667, 0.3333, 0.0664], ["N", 0.8333, 0.6667, 0.0664], ["N", 0.8333, 0.1667, 0.0664], ["Ga", 0.0, 0.5, 0.1065], ["Ga", 0.1667, 0.8333, 0.1065], ["Ga", 0.0, 0.0, 0.1065], ["Ga", 0.1667, 0.3333, 0.1065], ["Ga", 0.3333, 0.6667, 0.1065], ["Ga", 0.3333, 0.1667, 0.1065], ["Ga", 0.5, 0.5, 0.1065], ["Ga", 0.6667, 0.8333, 0.1065], ["Ga", 0.5, 0.0, 0.1065], ["Ga", 0.6667, 0.3333, 0.1065], ["Ga", 0.8333, 0.6667, 0.1065], ["Ga", 0.8333, 0.1667, 0.1065], ["N", 0.1667, 0.6667, 0.1197], ["N", 0.3333, 1.0, 0.1197], ["N", 0.1667, 0.1667, 0.1197], ["N", 0.3333, 0.5, 0.1197], ["N", 0.5, 0.8333, 0.1197], ["N", 0.5, 0.3333, 0.1197], ["N", 0.6667, 0.6667, 0.1197], ["N", 0.8333, 1.0, 0.1197], ["N", 0.6667, 0.1667, 0.1197], ["N", 0.8333, 0.5, 0.1197], ["N", 0.0, 0.8333, 0.1197], ["N", 1.0, 0.3333, 0.1197], ["Ga", 0.1667, 0.6667, 0.1598], ["Ga", 0.3333, 1.0, 0.1598], ["Ga", 0.1667, 0.1667, 0.1598], ["Ga", 0.3333, 0.5, 0.1598], ["Ga", 0.5, 0.8333, 0.1598], ["Ga", 0.5, 0.3333, 0.1598], ["Ga", 0.6667, 0.6667, 0.1598], ["Ga", 0.8333, 1.0, 0.1598], ["Ga", 0.6667, 0.1667, 0.1598], ["Ga", 0.8333, 0.5, 0.1598], ["Ga", 0.0, 0.8333, 0.1598], ["Ga", 1.0, 0.3333, 0.1598], ["N", 0.0, 0.5, 0.1729], ["N", 0.1667, 0.8333, 0.1729], ["N", 0.0, 0.0, 0.1729], ["N", 0.1667, 0.3333, 0.1729], ["N", 0.3333, 0.6667, 0.1729], ["N", 0.3333, 0.1667, 0.1729], ["N", 0.5, 0.5, 0.1729], ["N", 0.6667, 0.8333, 0.1729], ["N", 0.5, 0.0, 0.1729], ["N", 0.6667, 0.3333, 0.1729], ["N", 0.8333, 0.6667, 0.1729], ["N", 0.8333, 0.1667, 0.1729], ["Ga", 0.0, 0.5, 0.2131], ["Ga", 0.1667, 0.8333, 0.2131], ["Ga", 0.0, 0.0, 0.2131], ["Ga", 0.1667, 0.3333, 0.2131], ["Ga", 0.3333, 0.6667, 0.2131], ["Ga", 0.3333, 0.1667, 0.2131], ["Ga", 0.5, 0.5, 0.2131], ["Ga", 0.6667, 0.8333, 0.2131], ["Ga", 0.5, 0.0, 0.2131], ["Ga", 0.6667, 0.3333, 0.2131], ["Ga", 0.8333, 0.6667, 0.2131], ["Ga", 0.8333, 0.1667, 0.2131], ["N", 0.1667, 0.6667, 0.2262], ["N", 0.3333, 1.0, 0.2262], ["N", 0.1667, 0.1667, 0.2262], ["N", 0.3333, 0.5, 0.2262], ["N", 0.5, 0.8333, 0.2262], ["N", 0.5, 0.3333, 0.2262], ["N", 0.6667, 0.6667, 0.2262], ["N", 0.8333, 1.0, 0.2262], ["N", 0.6667, 0.1667, 0.2262], ["N", 0.8333, 0.5, 0.2262], ["N", 0.0, 0.8333, 0.2262], ["N", 1.0, 0.3333, 0.2262], ["H", 0.3333, 1.0, 0.2471], ["H", 0.1667, 0.1667, 0.2471], ["H", 0.3333, 0.5, 0.2471], ["H", 0.5, 0.8333, 0.2471], ["H", 0.6667, 0.6667, 0.2471], ["H", 0.6667, 0.1667, 0.2471], ["H", 0.8333, 0.5, 0.2471], ["H", 0.0, 0.8333, 0.2471], ["H", 1.0, 0.3333, 0.2471], ["O", 0.7726, 0.7878, 0.8631], ["Zn", 0.3839, 0.5419, 0.8302], ["O", 0.0202, 0.1424, 0.9198], ["Si", 0.7476, 0.0941, 0.8173], ["O", 0.8569, 0.1614, 0.9603], ["O", 0.2395, 0.2165, 0.6658], ["Zn", 0.6783, 0.2387, 0.7271], ["Zn", 0.656, 0.4953, 0.9491], ["Si", 0.3988, 0.5661, 0.6346], ["Zn", 0.0059, 0.681, 0.743], ["Si", 0.9968, 0.3265, 0.6225], ["O", 0.6165, 0.971, 0.6822], ["O", 0.3665, 0.596, 0.7963], ["O", 0.9613, 0.3419, 0.7531], ["N", 0.401, 0.7103, 0.7182], ["Zn", 0.101, 0.0016, 0.7788], ["O", 0.377, 0.0421, 0.9138], ["O", 0.0927, 0.4971, 0.6961], ["O", 0.4263, 0.9087, 0.7582], ["Zn", 0.2086, 0.0431, 0.6804], ["O", 0.9827, 0.3222, 0.6553], ["O", 0.1883, 0.8813, 0.875], ["O", 0.2623, 0.3877, 0.7247], ["O", 0.0513, 0.54, 0.8625], ["Zn", 0.5557, 0.6684, 0.7818], ["O", 0.7046, 0.9959, 0.9023], ["Si", 0.7074, 0.8154, 0.8346], ["O", 0.9528, 0.8096, 0.7661], ["Zn", 0.6632, 0.1184, 0.8777], ["Zn", 0.8273, 0.4841, 0.6276], ["N", 0.6859, 0.4344, 0.8656], ["O", 0.1388, 0.2926, 0.965], ["Si", 0.8744, 0.1763, 0.7607], ["O", 0.4937, 0.9757, 0.615], ["N", 0.1423, 0.0384, 0.817], ["O", 0.8611, 0.1804, 0.6117], ["Zn", 0.3579, 0.0562, 0.7356], ["N", 0.0212, 0.5042, 0.9572], ["Zn", 0.5053, 0.6715, 0.948], ["O", 0.6933, 0.8565, 0.6132], ["O", 0.46, 0.486, 0.6142], ["Zn", 0.5027, 0.1883, 0.9408], ["Zn", 0.5497, 0.8768, 0.6426], ["Zn", 0.893, 0.0957, 0.8894], ["O", 0.9983, 0.0188, 0.9653], ["Si", 0.0735, 0.6181, 0.8329], ["O", 0.8474, 0.5796, 0.7201], ["Si", 0.5928, 0.963, 0.7671], ["Zn", 0.8586, 0.6796, 0.7964], ["O", 0.4859, 0.4938, 0.9628], ["N", 0.1498, 0.8364, 0.9598], ["Zn", 0.1523, 0.8854, 0.8332], ["O", 0.1992, 0.4569, 0.9213], ["Zn", 0.2331, 0.7249, 0.6294], ["Zn", 0.6562, 0.3093, 0.8348], ["O", 0.0456, 0.4977, 0.8106], ["N", 0.7515, 0.2053, 0.8424], ["Zn", 0.0869, 0.6842, 0.8904], ["O", 0.6103, 0.3875, 0.9163], ["O", 0.5125, 0.6663, 0.9098], ["Zn", 0.0834, 0.1224, 0.7267], ["Zn", 0.1794, 0.177, 0.6292], ["Zn", 0.7896, 0.5601, 0.6826], ["O", 0.347, 0.1819, 0.6128], ["O", 0.9938, 0.4639, 0.6106], ["O", 0.656, 0.8384, 0.9627], ["N", 0.5429, 0.5155, 0.7547], ["O", 0.2848, 0.4848, 0.6581], ["O", 0.8169, 0.6496, 0.9628], ["Zn", 0.8181, 0.877, 0.7511], ["Zn", 0.4842, 0.3594, 0.8787], ["O", 0.3675, 0.1551, 0.865], ["O", 0.9611, 0.6808, 0.8318], ["Si", 0.002, 0.1562, 0.9516], ["O", 0.5367, 0.6862, 0.6504], ["O", 0.8257, 0.6555, 0.6129], ["Si", 0.3186, 0.7823, 0.7359], ["O", 0.8618, 0.9855, 0.6675], ["Zn", 0.7879, 0.6253, 0.856], ["Zn", 0.9564, 0.3323, 0.8539], ["Zn", 0.3488, 0.0129, 0.6288], ["O", 0.3757, 0.4466, 0.8603], ["N", 0.1683, 0.6572, 0.7515], ["Zn", 0.1739, 0.3232, 0.6856], ["Si", 0.1815, 0.5667, 0.9401], ["Zn", 0.8507, 0.3412, 0.9432], ["Zn", 0.898, 0.4081, 0.7847], ["O", 0.3357, 0.1797, 0.9616], ["N", 0.8039, 0.9822, 0.8254], ["Si", 0.7514, 0.4291, 0.8974], ["O", 0.0001, 0.2016, 0.7054], ["O", 0.1343, 0.3194, 0.6117], ["Zn", 0.1628, 0.0078, 0.9519], ["Zn", 0.5847, 0.413, 0.7814], ["Si", 0.9484, 0.4111, 0.6791], ["Zn", 0.2931, 0.6271, 0.6844], ["Zn", 0.0059, 0.0764, 0.8334], ["Zn", 0.3158, 0.3408, 0.9446], ["O", 0.9505, 0.0817, 0.7589], ["Zn", 0.7024, 0.701, 0.6349], ["O", 0.3363, 0.3184, 0.9068], ["O", 0.289, 0.8829, 0.715], ["N", 0.7622, 0.8006, 0.712], ["Zn", 0.8133, 0.111, 0.6911], ["O", 0.5062, 0.0044, 0.9587], ["N", 0.5041, 0.2369, 0.7238], ["Zn", 0.4179, 0.8459, 0.8382], ["O", 0.8596, 0.203, 0.7943], ["N", 0.1703, 0.8426, 0.616], ["Zn", 0.3511, 0.5132, 0.8957], ["O", 0.9207, 0.522, 0.662], ["O", 0.5088, 0.2916, 0.8114], ["O", 0.5475, 0.776, 0.845], ["O", 0.0409, 0.9456, 0.6995], ["N", 0.709, 0.1068, 0.7479], ["Zn", 0.4316, 0.948, 0.6848], ["Zn", 0.664, 0.9895, 0.9422], ["O", 0.8076, 0.2951, 0.6944], ["O", 0.6634, 0.3405, 0.6118], ["O", 0.2248, 0.112, 0.7487], ["Si", 0.346, 0.0147, 0.8809], ["N", 0.0265, 0.2064, 0.8623], ["Zn", 0.1286, 0.4654, 0.7343], ["Zn", 0.7037, 0.617, 0.731], ["N", 0.2314, 0.7608, 0.8242], ["Zn", 0.5055, 0.2699, 0.6853], ["Zn", 0.6281, 0.8061, 0.8864], ["N", 0.6345, 0.8395, 0.7623], ["Zn", 0.3948, 0.3209, 0.7383], ["Zn", 0.9994, 0.8175, 0.6304], ["O", 0.697, 0.6942, 0.8131], ["Zn", 0.5112, 0.3455, 0.6306], ["Zn", 0.3305, 0.1733, 0.8248], ["O", 0.015, 0.004, 0.614], ["Zn", 0.3203, 0.8771, 0.9399], ["O", 0.2131, 0.6978, 0.9192], ["O", 0.7826, 0.4862, 0.7859], ["O", 0.3327, 0.6352, 0.6126], ["O", 0.3167, 0.6441, 0.9622], ["Zn", 0.2305, 0.6567, 0.7895], ["Zn", 0.6024, 0.8276, 0.7102], ["Si", 0.8823, 0.8741, 0.6864], ["O", 0.4652, 0.981, 0.8683], ["O", 0.6114, 0.4331, 0.6644], ["O", 0.5946, 0.009, 0.8006], ["O", 0.8891, 0.5804, 0.9065], ["Zn", 0.1789, 0.2549, 0.885], ["O", 0.7821, 0.2984, 0.9037], ["O", 0.3485, 0.7847, 0.6606], ["Zn", 0.9831, 0.6642, 0.9467], ["Zn", 0.419, 0.5695, 0.7369], ["Zn", 0.8545, 0.014, 0.6293], ["O", 0.6761, 0.3198, 0.9623], ["O", 0.3864, 0.0781, 0.6674], ["O", 0.8655, 0.7555, 0.6629]]}, "structure_after_r2scan": {"lattice_angstrom": [[9.567, 5.524, 0.0], [-9.567, 5.524, 0.0], [0.0, 0.0, 48.757]], "sites_fractional": [["Ga", 0.0015, 0.4998, 0.5728], ["Ga", 0.1672, 0.8363, 0.5776], ["Ga", 0.0032, 1.0, 0.5757], ["Ga", 0.1644, 0.3317, 0.5734], ["Ga", 0.3356, 0.6645, 0.5746], ["Ga", 0.3375, 0.1685, 0.575], ["Ga", 0.495, 0.4986, 0.5755], ["Ga", 0.67, 0.8366, 0.5761], ["Ga", 0.5018, 0.9965, 0.578], ["Ga", 0.6665, 0.3323, 0.5749], ["Ga", 0.8311, 0.6648, 0.5752], ["Ga", 0.833, 0.1662, 0.5735], ["N", 0.1696, 0.669, 0.5629], ["N", 0.3364, 0.0005, 0.563], ["N", 0.1688, 0.1667, 0.5623], ["N", 0.3308, 0.4972, 0.5615], ["N", 0.5018, 0.8318, 0.5626], ["N", 0.5012, 0.3367, 0.562], ["N", 0.6635, 0.6654, 0.5632], ["N", 0.837, 0.0011, 0.5621], ["N", 0.6652, 0.164, 0.5626], ["N", 0.8345, 0.5004, 0.5618], ["N", 0.9991, 0.8321, 0.5626], ["N", 0.9996, 0.3324, 0.5605], ["Ga", 0.1676, 0.6681, 0.5225], ["Ga", 0.334, 0.9997, 0.523], ["Ga", 0.1669, 0.1662, 0.5222], ["Ga", 0.3333, 0.4999, 0.5217], ["Ga", 0.5007, 0.834, 0.5226], ["Ga", 0.5, 0.3339, 0.5222], ["Ga", 0.6661, 0.6667, 0.5227], ["Ga", 0.834, 0.9998, 0.5222], ["Ga", 0.6655, 0.1657, 0.5225], ["Ga", 0.8331, 0.5002, 0.522], ["Ga", 0.0004, 0.8333, 0.5226], ["Ga", 0.9999, 0.333, 0.5211], ["N", 0.0, 0.5, 0.5091], ["N", 0.1667, 0.8333, 0.5091], ["N", 0.0, 0.0, 0.5091], ["N", 0.1667, 0.3333, 0.5091], ["N", 0.3333, 0.6667, 0.5091], ["N", 0.3333, 0.1667, 0.5091], ["N", 0.5, 0.5, 0.5091], ["N", 0.6667, 0.8333, 0.5091], ["N", 0.5, 0.0, 0.5091], ["N", 0.6667, 0.3333, 0.5091], ["N", 0.8333, 0.6667, 0.5091], ["N", 0.8333, 0.1667, 0.5091], ["Ga", 0.0, 0.5, 0.4689], ["Ga", 0.1667, 0.8333, 0.4689], ["Ga", 0.0, 0.0, 0.4689], ["Ga", 0.1667, 0.3333, 0.4689], ["Ga", 0.3333, 0.6667, 0.4689], ["Ga", 0.3333, 0.1667, 0.4689], ["Ga", 0.5, 0.5, 0.4689], ["Ga", 0.6667, 0.8333, 0.4689], ["Ga", 0.5, 0.0, 0.4689], ["Ga", 0.6667, 0.3333, 0.4689], ["Ga", 0.8333, 0.6667, 0.4689], ["Ga", 0.8333, 0.1667, 0.4689], ["N", 0.1667, 0.6667, 0.4558], ["N", 0.3333, 1.0, 0.4558], ["N", 0.1667, 0.1667, 0.4558], ["N", 0.3333, 0.5, 0.4558], ["N", 0.5, 0.8333, 0.4558], ["N", 0.5, 0.3333, 0.4558], ["N", 0.6667, 0.6667, 0.4558], ["N", 0.8333, 1.0, 0.4558], ["N", 0.6667, 0.1667, 0.4558], ["N", 0.8333, 0.5, 0.4558], ["N", 0.0, 0.8333, 0.4558], ["N", 1.0, 0.3333, 0.4558], ["Ga", 0.1667, 0.6667, 0.4157], ["Ga", 0.3333, 1.0, 0.4157], ["Ga", 0.1667, 0.1667, 0.4157], ["Ga", 0.3333, 0.5, 0.4157], ["Ga", 0.5, 0.8333, 0.4157], ["Ga", 0.5, 0.3333, 0.4157], ["Ga", 0.6667, 0.6667, 0.4157], ["Ga", 0.8333, 1.0, 0.4157], ["Ga", 0.6667, 0.1667, 0.4157], ["Ga", 0.8333, 0.5, 0.4157], ["Ga", 0.0, 0.8333, 0.4157], ["Ga", 1.0, 0.3333, 0.4157], ["N", 0.0, 0.5, 0.4025], ["N", 0.1667, 0.8333, 0.4025], ["N", 0.0, 0.0, 0.4025], ["N", 0.1667, 0.3333, 0.4025], ["N", 0.3333, 0.6667, 0.4025], ["N", 0.3333, 0.1667, 0.4025], ["N", 0.5, 0.5, 0.4025], ["N", 0.6667, 0.8333, 0.4025], ["N", 0.5, 0.0, 0.4025], ["N", 0.6667, 0.3333, 0.4025], ["N", 0.8333, 0.6667, 0.4025], ["N", 0.8333, 0.1667, 0.4025], ["Ga", 0.0, 0.5, 0.3624], ["Ga", 0.1667, 0.8333, 0.3624], ["Ga", 0.0, 0.0, 0.3624], ["Ga", 0.1667, 0.3333, 0.3624], ["Ga", 0.3333, 0.6667, 0.3624], ["Ga", 0.3333, 0.1667, 0.3624], ["Ga", 0.5, 0.5, 0.3624], ["Ga", 0.6667, 0.8333, 0.3624], ["Ga", 0.5, 0.0, 0.3624], ["Ga", 0.6667, 0.3333, 0.3624], ["Ga", 0.8333, 0.6667, 0.3624], ["Ga", 0.8333, 0.1667, 0.3624], ["N", 0.1667, 0.6667, 0.3493], ["N", 0.3333, 1.0, 0.3493], ["N", 0.1667, 0.1667, 0.3493], ["N", 0.3333, 0.5, 0.3493], ["N", 0.5, 0.8333, 0.3493], ["N", 0.5, 0.3333, 0.3493], ["N", 0.6667, 0.6667, 0.3493], ["N", 0.8333, 1.0, 0.3493], ["N", 0.6667, 0.1667, 0.3493], ["N", 0.8333, 0.5, 0.3493], ["N", 0.0, 0.8333, 0.3493], ["N", 1.0, 0.3333, 0.3493], ["H", 0.3333, 1.0, 0.3283], ["H", 0.1667, 0.1667, 0.3283], ["H", 0.3333, 0.5, 0.3283], ["H", 0.5, 0.8333, 0.3283], ["H", 0.6667, 0.6667, 0.3283], ["H", 0.6667, 0.1667, 0.3283], ["H", 0.8333, 0.5, 0.3283], ["H", 0.0, 0.8333, 0.3283], ["H", 1.0, 0.3333, 0.3283], ["Ga", 0.005, 0.5036, 0.9971], ["Ga", 0.1643, 0.8361, 0.9981], ["Ga", 0.9983, 0.9985, 0.003], ["Ga", 0.1633, 0.3296, 0.0028], ["Ga", 0.3288, 0.6663, 0.001], ["Ga", 0.3367, 0.1712, 0.0], ["Ga", 0.4977, 0.5008, 0.001], ["Ga", 0.6665, 0.8355, 0.9999], ["Ga", 0.4993, 0.9992, 0.9977], ["Ga", 0.6707, 0.3329, 0.0002], ["Ga", 0.8311, 0.6665, 0.0004], ["Ga", 0.8343, 0.167, 0.001], ["N", 0.1648, 0.6695, 0.0129], ["N", 0.3354, 0.0025, 0.0121], ["N", 0.1688, 0.1656, 0.0146], ["N", 0.33, 0.4988, 0.0135], ["N", 0.497, 0.8333, 0.0127], ["N", 0.504, 0.3361, 0.013], ["N", 0.6643, 0.6679, 0.0133], ["N", 0.832, 0.001, 0.0139], ["N", 0.6663, 0.1632, 0.0126], ["N", 0.8373, 0.5, 0.0127], ["N", 0.9974, 0.8322, 0.0138], ["N", 0.9982, 0.3351, 0.0133], ["Ga", 0.1656, 0.667, 0.0527], ["Ga", 0.3336, 0.9998, 0.0523], ["Ga", 0.1677, 0.1664, 0.054], ["Ga", 0.3333, 0.5003, 0.0536], ["Ga", 0.4996, 0.8339, 0.0528], ["Ga", 0.5006, 0.3335, 0.0531], ["Ga", 0.6668, 0.6672, 0.0532], ["Ga", 0.8327, 1.0, 0.0537], ["Ga", 0.6659, 0.1656, 0.0529], ["Ga", 0.8347, 0.5001, 0.0526], ["Ga", 0.0001, 0.8325, 0.0534], ["Ga", 0.9993, 0.3344, 0.0533], ["N", 0.0, 0.5, 0.0664], ["N", 0.1667, 0.8333, 0.0664], ["N", 0.0, 0.0, 0.0664], ["N", 0.1667, 0.3333, 0.0664], ["N", 0.3333, 0.6667, 0.0664], ["N", 0.3333, 0.1667, 0.0664], ["N", 0.5, 0.5, 0.0664], ["N", 0.6667, 0.8333, 0.0664], ["N", 0.5, 0.0, 0.0664], ["N", 0.6667, 0.3333, 0.0664], ["N", 0.8333, 0.6667, 0.0664], ["N", 0.8333, 0.1667, 0.0664], ["Ga", 0.0, 0.5, 0.1065], ["Ga", 0.1667, 0.8333, 0.1065], ["Ga", 0.0, 0.0, 0.1065], ["Ga", 0.1667, 0.3333, 0.1065], ["Ga", 0.3333, 0.6667, 0.1065], ["Ga", 0.3333, 0.1667, 0.1065], ["Ga", 0.5, 0.5, 0.1065], ["Ga", 0.6667, 0.8333, 0.1065], ["Ga", 0.5, 0.0, 0.1065], ["Ga", 0.6667, 0.3333, 0.1065], ["Ga", 0.8333, 0.6667, 0.1065], ["Ga", 0.8333, 0.1667, 0.1065], ["N", 0.1667, 0.6667, 0.1197], ["N", 0.3333, 1.0, 0.1197], ["N", 0.1667, 0.1667, 0.1197], ["N", 0.3333, 0.5, 0.1197], ["N", 0.5, 0.8333, 0.1197], ["N", 0.5, 0.3333, 0.1197], ["N", 0.6667, 0.6667, 0.1197], ["N", 0.8333, 1.0, 0.1197], ["N", 0.6667, 0.1667, 0.1197], ["N", 0.8333, 0.5, 0.1197], ["N", 0.0, 0.8333, 0.1197], ["N", 1.0, 0.3333, 0.1197], ["Ga", 0.1667, 0.6667, 0.1598], ["Ga", 0.3333, 1.0, 0.1598], ["Ga", 0.1667, 0.1667, 0.1598], ["Ga", 0.3333, 0.5, 0.1598], ["Ga", 0.5, 0.8333, 0.1598], ["Ga", 0.5, 0.3333, 0.1598], ["Ga", 0.6667, 0.6667, 0.1598], ["Ga", 0.8333, 1.0, 0.1598], ["Ga", 0.6667, 0.1667, 0.1598], ["Ga", 0.8333, 0.5, 0.1598], ["Ga", 0.0, 0.8333, 0.1598], ["Ga", 1.0, 0.3333, 0.1598], ["N", 0.0, 0.5, 0.1729], ["N", 0.1667, 0.8333, 0.1729], ["N", 0.0, 0.0, 0.1729], ["N", 0.1667, 0.3333, 0.1729], ["N", 0.3333, 0.6667, 0.1729], ["N", 0.3333, 0.1667, 0.1729], ["N", 0.5, 0.5, 0.1729], ["N", 0.6667, 0.8333, 0.1729], ["N", 0.5, 0.0, 0.1729], ["N", 0.6667, 0.3333, 0.1729], ["N", 0.8333, 0.6667, 0.1729], ["N", 0.8333, 0.1667, 0.1729], ["Ga", 0.0, 0.5, 0.2131], ["Ga", 0.1667, 0.8333, 0.2131], ["Ga", 0.0, 0.0, 0.2131], ["Ga", 0.1667, 0.3333, 0.2131], ["Ga", 0.3333, 0.6667, 0.2131], ["Ga", 0.3333, 0.1667, 0.2131], ["Ga", 0.5, 0.5, 0.2131], ["Ga", 0.6667, 0.8333, 0.2131], ["Ga", 0.5, 0.0, 0.2131], ["Ga", 0.6667, 0.3333, 0.2131], ["Ga", 0.8333, 0.6667, 0.2131], ["Ga", 0.8333, 0.1667, 0.2131], ["N", 0.1667, 0.6667, 0.2262], ["N", 0.3333, 1.0, 0.2262], ["N", 0.1667, 0.1667, 0.2262], ["N", 0.3333, 0.5, 0.2262], ["N", 0.5, 0.8333, 0.2262], ["N", 0.5, 0.3333, 0.2262], ["N", 0.6667, 0.6667, 0.2262], ["N", 0.8333, 1.0, 0.2262], ["N", 0.6667, 0.1667, 0.2262], ["N", 0.8333, 0.5, 0.2262], ["N", 0.0, 0.8333, 0.2262], ["N", 1.0, 0.3333, 0.2262], ["H", 0.3333, 1.0, 0.2471], ["H", 0.1667, 0.1667, 0.2471], ["H", 0.3333, 0.5, 0.2471], ["H", 0.5, 0.8333, 0.2471], ["H", 0.6667, 0.6667, 0.2471], ["H", 0.6667, 0.1667, 0.2471], ["H", 0.8333, 0.5, 0.2471], ["H", 0.0, 0.8333, 0.2471], ["H", 1.0, 0.3333, 0.2471], ["O", 0.7736, 0.801, 0.8632], ["Zn", 0.3853, 0.5541, 0.8296], ["O", 0.0213, 0.1474, 0.9198], ["Si", 0.7462, 0.1073, 0.8173], ["O", 0.8576, 0.1652, 0.9606], ["O", 0.2435, 0.2244, 0.6665], ["Zn", 0.6818, 0.255, 0.7268], ["Zn", 0.6576, 0.503, 0.9491], ["Si", 0.3991, 0.5695, 0.6347], ["Zn", 0.007, 0.6964, 0.7434], ["Si", 0.9967, 0.3299, 0.6227], ["O", 0.6191, 0.9776, 0.683], ["O", 0.369, 0.6106, 0.7959], ["O", 0.9633, 0.3567, 0.7536], ["N", 0.3998, 0.7206, 0.7189], ["Zn", 0.1, 0.0105, 0.7792], ["O", 0.3731, 0.0513, 0.9147], ["O", 0.0953, 0.5046, 0.6961], ["O", 0.4275, 0.9251, 0.7577], ["Zn", 0.2149, 0.0516, 0.6815], ["O", 0.9831, 0.3276, 0.6554], ["O", 0.1864, 0.8905, 0.8761], ["O", 0.2606, 0.3952, 0.7255], ["O", 0.0523, 0.5511, 0.8626], ["Zn", 0.5589, 0.687, 0.7816], ["O", 0.7086, 0.012, 0.9022], ["Si", 0.7059, 0.8267, 0.8347], ["O", 0.9495, 0.8157, 0.7671], ["Zn", 0.6641, 0.1322, 0.877], ["Zn", 0.8206, 0.4844, 0.6293], ["N", 0.6884, 0.4481, 0.8659], ["O", 0.1377, 0.2956, 0.9652], ["Si", 0.8761, 0.1908, 0.7611], ["O", 0.4951, 0.978, 0.6153], ["N", 0.1385, 0.0472, 0.8174], ["O", 0.8616, 0.1832, 0.6119], ["Zn", 0.3613, 0.0691, 0.7362], ["N", 0.0236, 0.51, 0.9574], ["Zn", 0.506, 0.6796, 0.9479], ["O", 0.6953, 0.8587, 0.6135], ["O", 0.458, 0.4874, 0.6143], ["Zn", 0.5039, 0.2017, 0.9398], ["Zn", 0.552, 0.8812, 0.6442], ["Zn", 0.8982, 0.1136, 0.8893], ["O", 0.0002, 0.0225, 0.9651], ["Si", 0.0741, 0.6301, 0.8332], ["O", 0.8443, 0.5818, 0.7218], ["Si", 0.5937, 0.9793, 0.7668], ["Zn", 0.8552, 0.686, 0.7975], ["O", 0.4866, 0.5011, 0.9626], ["N", 0.1518, 0.8445, 0.9597], ["Zn", 0.1523, 0.8973, 0.8338], ["O", 0.2095, 0.4664, 0.9226], ["Zn", 0.2356, 0.73, 0.6304], ["Zn", 0.6681, 0.3367, 0.8325], ["O", 0.0455, 0.5104, 0.8107], ["N", 0.7513, 0.2202, 0.842], ["Zn", 0.0895, 0.6939, 0.8906], ["O", 0.6128, 0.3962, 0.9166], ["O", 0.5123, 0.6843, 0.9097], ["Zn", 0.0908, 0.1424, 0.7282], ["Zn", 0.1796, 0.1793, 0.6302], ["Zn", 0.7963, 0.5695, 0.6839], ["O", 0.3462, 0.1841, 0.613], ["O", 0.9925, 0.466, 0.6107], ["O", 0.6584, 0.8456, 0.9627], ["N", 0.5439, 0.5291, 0.7551], ["O", 0.2846, 0.4909, 0.6582], ["O", 0.8191, 0.6548, 0.9632], ["Zn", 0.8231, 0.8923, 0.7516], ["Zn", 0.4863, 0.369, 0.8773], ["O", 0.3638, 0.1628, 0.8653], ["O", 0.9625, 0.6939, 0.8325], ["Si", 0.0019, 0.1593, 0.9515], ["O", 0.537, 0.6885, 0.6506], ["O", 0.8252, 0.6576, 0.6134], ["Si", 0.3182, 0.7955, 0.7359], ["O", 0.866, 0.9933, 0.6676], ["Zn", 0.7929, 0.6406, 0.8571], ["Zn", 0.9559, 0.3437, 0.8529], ["Zn", 0.3503, 0.0157, 0.6294], ["O", 0.3738, 0.4564, 0.8597], ["N", 0.1685, 0.6728, 0.7519], ["Zn", 0.1758, 0.3316, 0.6859], ["Si", 0.1844, 0.5742, 0.9404], ["Zn", 0.8525, 0.3498, 0.9426], ["Zn", 0.8961, 0.4196, 0.7851], ["O", 0.3378, 0.1896, 0.9616], ["N", 0.7999, 0.9937, 0.8257], ["Si", 0.7533, 0.4404, 0.8973], ["O", 0.0013, 0.2084, 0.7053], ["O", 0.1338, 0.3217, 0.612], ["Zn", 0.1689, 0.0179, 0.9504], ["Zn", 0.5777, 0.4252, 0.7824], ["Si", 0.9511, 0.418, 0.6792], ["Zn", 0.2974, 0.6353, 0.685], ["Zn", 0.0028, 0.0872, 0.8333], ["Zn", 0.3127, 0.3527, 0.9432], ["O", 0.9528, 0.0965, 0.7594], ["Zn", 0.7048, 0.7049, 0.6363], ["O", 0.3403, 0.3285, 0.9059], ["O", 0.2905, 0.8961, 0.7147], ["N", 0.7675, 0.8121, 0.7126], ["Zn", 0.814, 0.1171, 0.6916], ["O", 0.5074, 0.0085, 0.9589], ["N", 0.5055, 0.2498, 0.7235], ["Zn", 0.4169, 0.8557, 0.8392], ["O", 0.8608, 0.2152, 0.7945], ["N", 0.1703, 0.8452, 0.6164], ["Zn", 0.3578, 0.526, 0.8952], ["O", 0.9252, 0.5308, 0.6623], ["O", 0.503, 0.3043, 0.8121], ["O", 0.5458, 0.7849, 0.8455], ["O", 0.0453, 0.9521, 0.6995], ["N", 0.7111, 0.1236, 0.7481], ["Zn", 0.4364, 0.9587, 0.6856], ["Zn", 0.6655, 0.9965, 0.9417], ["O", 0.8098, 0.3038, 0.6943], ["O", 0.6619, 0.3418, 0.6118], ["O", 0.2266, 0.122, 0.7496], ["Si", 0.3441, 0.0245, 0.8815], ["N", 0.0296, 0.2213, 0.8618], ["Zn", 0.1294, 0.4824, 0.7349], ["Zn", 0.7058, 0.6301, 0.7316], ["N", 0.2321, 0.7728, 0.8247], ["Zn", 0.5087, 0.2818, 0.6851], ["Zn", 0.633, 0.8225, 0.8865], ["N", 0.6353, 0.8555, 0.7608], ["Zn", 0.3979, 0.3333, 0.7384], ["Zn", 0.0, 0.819, 0.6314], ["O", 0.6957, 0.7074, 0.8129], ["Zn", 0.5096, 0.347, 0.6309], ["Zn", 0.3266, 0.182, 0.8247], ["O", 0.0168, 0.0072, 0.6142], ["Zn", 0.3228, 0.8841, 0.94], ["O", 0.2147, 0.7037, 0.9194], ["O", 0.7707, 0.4835, 0.7926], ["O", 0.3332, 0.6387, 0.6128], ["O", 0.3183, 0.6528, 0.9627], ["Zn", 0.2328, 0.6716, 0.7897], ["Zn", 0.6065, 0.8415, 0.7141], ["Si", 0.8872, 0.8836, 0.6869], ["O", 0.4642, 0.9905, 0.8695], ["O", 0.6204, 0.443, 0.6634], ["O", 0.5945, 0.0218, 0.8003], ["O", 0.8913, 0.591, 0.907], ["Zn", 0.1881, 0.2686, 0.8825], ["O", 0.785, 0.3103, 0.9036], ["O", 0.3523, 0.7935, 0.6611], ["Zn", 0.9859, 0.6728, 0.9462], ["Zn", 0.4148, 0.578, 0.7379], ["Zn", 0.8558, 0.0169, 0.6296], ["O", 0.6774, 0.3242, 0.9624], ["O", 0.3922, 0.088, 0.6672], ["O", 0.868, 0.7621, 0.6635]]}, "definitions": "The barrier for holes is the channel's valence edge less the insulator's, and that for electrons is the insulator's conduction edge less the channel's. By our own rule, the glass's valence edge passes over one filled level for every 20 anions, which in oxides usually puts it 0.2 to 0.7 eV under the highest, and with nitrogen can put it further. Its conduction edge passes over up to as many empty levels that are spread over fewer than ten atoms.", "run_times": ["r²SCAN and HSE06 on the channel's crystal (4 atoms): 11 s on 16 vCPUs (Intel Xeon).", "melt, quench and vibrations of the glass with PET-MAD, 6 runs (136 atoms): 2,108 to 3,114 s each on 4 vCPUs (AMD EPYC, Intel Xeon).", "r²SCAN relaxation of the glass in the DFT code, 6 runs (136 atoms): 397 to 1,046 s each on 16 vCPUs (AMD EPYC, Intel Xeon).", "levels of the glass in the DFT code, once with HSE06 and twice with dielectric-dependent PBE0, 6 runs (136 atoms): 532 to 1,501 s each on 16 vCPUs (AMD EPYC, Intel Xeon).", "melt and quench of the insulator on the channel with PET-MAD, 10 runs (323 atoms): 772 to 1,917 s each on 16 vCPUs (AMD EPYC, Intel Xeon).", "r²SCAN relaxation of the stack in the DFT code, 10 runs (413 atoms): 379 to 1,086 s each on 16 vCPUs (AMD EPYC, Intel Xeon)."]}